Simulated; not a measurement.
{"formula": "Sr2Ag2TeSF2", "space_group": "P4mm", "property": "orbital make-up of the electronic states", "method": {"name": "r²SCAN, with Löwdin's projections of the states", "program": "our DFT code", "known_error": "In our tests on 61 crystals, our DFT code and VASP agreed within 0.05 eV on a centre and 1 point on a share nine times in ten, but another choice of orbitals often changes a share by 10 to 60% of itself, and typically moves a centre by 0.1 eV, or by 0.3 for an early metal's d and 0.7 for a metal's p."}, "notes": ["Our DFT code projects the states on free atoms' orbitals, made orthogonal by Löwdin's method, and our own script averages over energy, so counts and shares are approximate.", "A shell's centre is the mean energy of the middle 80% of its filled states, over all its element's atoms, and its marks are the means around their 10% and 90% points. Its count includes its share of the bonds, so a formally empty shell has one too.", "What a shell has below the lowest energy that is counted, as in the 2s bands of N, O and F, is left out, so its count can be short.", "Energies are from the valence-band top, and states are counted down to −12 eV, or −17 for Te 5s. A shell may have gaps between its marks, so its centre is a mean and needn't be a level. Weight in a distant band can pull a mark far out, and the centre too.", "The shares of the highest filled and the lowest empty state are means over any states that are degenerate with them. Those within 0.3 eV can differ, since a flatter band nearby can outweigh that state.", "The empty d shell of Sr is projected on for the shares, and not for the counts.", "The d shell of Sr is wide enough to take in part of the neighbours' states, so its weight in the filled states can be too high.", "These states are calculated without spin–orbit coupling, which would split Te 5p.", "The remaining notes are on the crystal's structure and ground state.", "r²SCAN puts Cu's and Ag's filled d levels too high, so such a compound's gap is typically 0.6 to 1.1 eV too narrow, and can close.", "With spin–orbit coupling a gap in r²SCAN is usually too narrow, so it needn't be nearer the real one than the gap without."], "caution": "Some of these results are doubtful; see the notes after them.", "values": {"filled_shells": {"Ag 4d": {"electrons_per_atom": 9.9, "centre_eV": -3.96, "lower_mark_eV": -4.9, "upper_mark_eV": -2.2}, "Te 5s": {"electrons_per_atom": 1.8, "centre_eV": -10.82, "lower_mark_eV": -11.1, "upper_mark_eV": -8.2}, "Te 5p": {"electrons_per_atom": 5.1, "centre_eV": -2.09, "lower_mark_eV": -4.6, "upper_mark_eV": -0.3}, "S 3p": {"electrons_per_atom": 5.2, "centre_eV": -2.69, "lower_mark_eV": -4.9, "upper_mark_eV": -1.0}, "F 2p": {"electrons_per_atom": 5.8, "centre_eV": -5.65, "lower_mark_eV": -6.1, "upper_mark_eV": -5.1}}, "shares_within_0.3_eV_of_the_valence_band_top_percent": {"Te 5p": 67, "Ag 4d": 13, "S 3p": 9, "Sr 4d": 7, "F 2p": 1, "the rest": 2}, "shares_within_0.3_eV_of_the_conduction_band_bottom_percent": {"S 3p": 12, "Te 5p": 9, "Te 5s": 7, "Sr 4d": 3, "Ag 4d": 1, "F 2p": 1, "the rest": 66}, "shares_of_the_highest_filled_state_percent": {"Te 5p": 63, "S 3p": 16, "Ag 4d": 14, "Sr 4d": 5, "F 2p": 1, "the rest": 1}, "shares_of_the_lowest_empty_state_percent": {"S 3p": 10, "Te 5s": 9, "Te 5p": 7, "Sr 4d": 1, "Ag 4d": 1, "the rest": 72}}, "structure": {"cell": {"a": 4.198, "c": 9.432}, "sites": [["Ag", "2c", 0.5, 0, 0], ["Sr", "1a", 0, 0, 0.32], ["Sr", "1b", 0.5, 0.5, 0.6077], ["Te", "1a", 0, 0, 0.7892], ["S", "1b", 0.5, 0.5, 0.181], ["F", "2c", 0.5, 0, 0.4672]], "relaxed_in": "r²SCAN", "starting_structure": "a calculated one from the Open Quantum Materials Database"}, "ground_state": {"method": "r²SCAN", "program": "our DFT code", "energy_above_hull_meV_per_atom": 44, "magnetic_order": "none"}, "notes_on_the_results": {"notes": ["The rest of the states lies in shells that aren't named, such as most elements' outer s, or in no orbital, as between the atoms. At the conduction-band bottom it is so large that the named shells are a poor description. Most metals' empty p shells aren't projected on, so their neighbours' counts and shares take in part of that weight."]}, "run_times": {"this_property": ["Our DFT code, r²SCAN single point with density of states, 2 runs (8 atoms, 108 k-points, 1,014-point k-mesh for the density of states): 12 to 13 s each on 16 vCPUs (AMD EPYC).", "Of these, the runs added for the analysis of the shells (methods run: r²SCAN) used 3.2 vCPU-minutes.", "Of these, the runs added for the analysis of the band edges (methods run: r²SCAN) used 3.5 vCPU-minutes.", "A calculation may also rest on runs that weren't added for it."]}}